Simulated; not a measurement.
{"formula": "MnNiP6", "space_group": "C2/m", "property": "relaxed structure and formation energy", "method": {"name": "r²SCAN", "program": "dft", "known_error": "On magnetic metals in our tests, it missed measured formation enthalpies by 0.08 eV per atom and volumes by 2% on average. Its competing phases and elements may have used any of our builds. Put on one zero, their energies agreed within 0.13 meV per atom in nine of ten, but about one magnetic run in fifty ended in another state."}, "notes": ["A learned potential took the relaxation's first steps, and DFT finished it. No distortion of lower symmetry was looked for, except any that an order of spins or orbitals brings, so the crystal may be unstable against one.", "The hull is built from a list of measured and predicted phases of these elements, in the same method. Most of those were relaxed by a learned potential and then loosely by DFT, which in a few left the potential's cell as it was.", "In our tests the cohesive energies of 22 transition metals missed by 0.4 eV per atom on average, and a compound carries its elements' errors in proportion.", "The states at the Fermi level are averaged over about 0.1 eV.", "A label such as P1 counts that element's sites, in the structure's order.", "Our list of phases has no other structure of this formula, so none was compared.", "r²SCAN can give a metal moments that are too large, or that the real one lacks, and can choose the wrong order."], "structure": {"cell": {"a": 10.986, "b": 7.795, "c": 7.808, "beta": 134.45}, "sites": [["Mn", "4e", 0.25, 0.25, 0], ["Ni", "4f", 0.25, 0.25, 0.5], ["P", "4i", 0.149, 0, 0.5047], ["P", "4i", 0.1459, 0, 0.7904], ["P", "8j", 0.002, 0.3561, 0.6503], ["P", "8j", 0.1434, 0.1491, 0.1398]], "relaxed_in": "r²SCAN", "before_relaxation": {"source": "a calculated one from the Alexandria database", "space_group": "C2/m", "cell": {"a": 11.019, "b": 7.826, "c": 7.821, "beta": 134.6}, "sites": [["Mn", "4e", 0.25, 0.25, 0], ["Ni", "4f", 0.25, 0.25, 0.5], ["P", "4i", 0.1472, 0, 0.5027], ["P", "4i", 0.1487, 0, 0.7944], ["P", "8j", 0.0035, 0.3552, 0.6516], ["P", "8j", 0.1442, 0.1486, 0.1405]]}}, "values": {"formation_energy_eV_per_atom": -0.34, "energy_above_hull_meV_per_atom": 41, "cohesive_energy_eV_per_atom": 3.86, "band_gap_eV": 0.0, "states_at_fermi_level_per_eV_per_atom": 0.19, "unenhanced_sommerfeld_coefficient_mJ_per_K2_per_mol_of_atoms": 0.45, "density_g_per_cm3": 4.17, "volume_Å3_per_atom": 14.91, "magnetic_order": "ferromagnetic", "kind_of_order_is_decided_in_this_method": true, "net_moment_μB_per_formula_unit": 0.96, "dimensions_of_bonding": 3, "is_polar": false, "nearest_neighbours_Å": {"Mn–P": 2.23, "P–P": 2.24, "Ni–P": 2.26}, "neighbours": {"Mn": "6 P (2 at 2.23 and 4 at 2.27 Å) [MnP₆ octahedron, angles 83 to 97°]", "Ni": "6 P (2 at 2.26, 2 at 2.27 and 2 at 2.30 Å) [NiP₆ octahedron, angles 84 to 96°]", "P1": "2 P at 2.25 and 2.31 Å and 2 Ni at 2.26 Å", "P2": "2 P at 2.25 and 2.31 Å and 2 Mn at 2.27 Å", "P3": "2 P at 2.24 and 2.32 Å, 1 Mn at 2.27 Å and 1 Ni at 2.27 Å", "P4": "1 Mn at 2.23 Å, 2 P at 2.25 and 2.33 Å and 1 Ni at 2.30 Å"}, "shortest_distances_of_other_pairs_Å": {"Mn–Mn": 3.9, "Ni–Ni": 3.9, "Mn–Ni": 3.9}, "lowest_mixture_of_other_formulas": [{"formula": "MnP4", "space_group": "P-1", "share_of_atoms": 0.625, "formation_energy_eV_per_atom": -0.348, "structure_is_from": "the Materials Project"}, {"formula": "NiP2", "space_group": "Pnnm", "share_of_atoms": 0.375, "formation_energy_eV_per_atom": -0.436, "structure_is_by_analogy": true}], "energy_above_that_mixture_meV_per_atom": 41}, "notes_on_the_results": {"notes": ["Through its 6 P, Mn shares corners with 2 Mn (Mn–P–Mn 118°) and 4 Ni. Through its 6 P, Ni shares corners with 4 Mn and 2 Ni (Ni–P–Ni 120°).", "The formation energy is relative to antiferromagnetic δ-Mn (lower in r²SCAN than its usual form), ferromagnetic fcc Ni and black P (measured enthalpies usually start from red P or else from white P, which lies higher).", "The NiP₂ in the mixture lies 20 meV per atom below a measured form, which is in space group C2/c (COD 1526196).", "The relaxed crystal is itself among the listed phases, one from Alexandria.", "Its electrons could fill whole bands, but these overlap the next by at least 0.88 eV."]}, "run_times": {"relaxation_and_ground_state": ["The learned potential PET-OMat, first guess at the structure, which DFT may not use (16 atoms): 10 s on 4 vCPUs (Intel Xeon).", "r²SCAN single point (16 atoms, 36 k-points, spin-polarised): 17 s on 4 vCPUs (AMD EPYC).", "r²SCAN single point, 22 runs: from 8 s (16 atoms, 192 k-points, light settings) to 2.3 min (64 atoms, 120 k-points, spin-polarised) on 16 vCPUs (AMD EPYC), summing to 12 min.", "r²SCAN relaxation, 4 runs (spin-polarised): from 28 s (16 atoms, 180 k-points, 6 steps) to 4.2 min (64 atoms, 120 k-points, 5 steps) on 16 vCPUs, summing to 5.9 min.", "r²SCAN single point, 2 runs (16 atoms, spin-polarised, light settings): 26 s (180 k-points) and 27 s (192 k-points) on 16 vCPUs (AMD EPYC).", "r²SCAN single point with band energies (16 atoms, 480 k-points, bands at 242 k-points, spin-polarised): 51 s on 16 vCPUs (AMD EPYC).", "Together these used 5.3 vCPU-hours."]}}